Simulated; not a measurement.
{"formula": "BiAlO3", "space_group": "R3c", "property": "electric field gradients and quadrupole couplings", "method": {"name": "r²SCAN", "program": "dft", "known_error": "In our tests on 74 crystals, 83 quadrupole couplings of various elements lay typically 10% from the measured ones, and within 25% four times in five, though small ones can be far off."}, "notes": ["The gradients are for atoms at rest. Vzz is the tensor's principal value of largest size. A coupling is the size of eQVzz/h, for the isotope's tabulated quadrupole moment Q (Stone, IAEA, INDC(NDS)-0833, 2021, and for Bi arXiv:2503.19488). The gradients are calculated with harder PAW data than usual, which can change the gradients at elements other than Bi by about a tenth.", "Spin–orbit coupling is left out, which can move the gradients at and beside Bi. In our tests it moved some heavy elements' by next to nothing, and Bi's in Bi₂Se₃ by over half.", "The remaining notes are on the crystal's structure and ground state.", "The measured crystal that matches it was made under high pressure, and may be only metastable at normal pressure.", "A real form can lie above another if it is made at high pressure or temperature. DFT can also misrank two forms, as r²SCAN puts rutile above anatase, and hcp Co above bcc.", "With spin–orbit coupling a gap in r²SCAN is usually too narrow, so it needn't be nearer the real one than the gap without."], "caution": "The crystal's structure or ground state is in some doubt; see the notes after the results.", "structure": {"cell": {"a": 5.373, "c": 13.357}, "sites": [["Bi", "6a", 0, 0, 0], ["Al", "6a", 0, 0, 0.2241], ["O", "18b", 0.1353, 0.3445, 0.295]], "relaxed_in": "r²SCAN", "starting_structure": "a measured one from the Crystallography Open Database"}, "values": {"sites": {"Bi": {"Vzz_1e21_V_per_m2": -36.3, "asymmetry": 0.0, "Vzz_axis": "along c", "isotope": "209Bi", "quadrupole_coupling_size_MHz": 370, "highest_NQR_line_MHz": 61.7}, "Al": {"Vzz_1e21_V_per_m2": 0.43, "asymmetry": 0.0, "isotope": "27Al", "quadrupole_coupling_size_MHz": 1.54, "highest_NQR_line_MHz": 0.462}, "O": {"Vzz_1e21_V_per_m2": -2.61, "asymmetry": 0.36, "isotope": "17O", "quadrupole_coupling_size_MHz": 1.62, "highest_NQR_line_MHz": 0.474}}}, "ground_state": {"method": "r²SCAN", "program": "dft", "energy_above_hull_meV_per_atom": 53, "magnetic_order": "none"}, "notes_on_the_results": {"notes": ["By Löwdin's projections, Bi's p orbital along the axis of Vzz holds 0.58 electrons, and the two across it 0.49 each on average. These counts move charge from anions to cations, so they compare only between sites with like neighbours, and to about 0.03 electron. So small an imbalance says little about the gradient.", "The remaining notes are on the crystal's structure and ground state.", "Another structure of this formula, one built by analogy with a form of BiGaO₃, in space group Pcca, lies 7 meV per atom below the crystal.", "Without spin–orbit coupling, a wide gap in r²SCAN of an oxide of Bi is typically within about 10% of the measured edge of absorption."]}, "run_times": {"this_property": ["r²SCAN single point with electric field gradients (10 atoms, 7×7×7 k-mesh, 800 eV cutoff): 15 s on 4 vCPUs (AMD EPYC).", "r²SCAN single point (10 atoms, 7×7×7 k-mesh): 27 s on 4 vCPUs (Intel Xeon).", "Together these used 2.8 vCPU-minutes."]}}